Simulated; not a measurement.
{"formula": "SrFe12O19", "space_group": "P6_3/mmc", "property": "a calculation that gave no result", "of": "relaxed structure and ground state", "method": {"name": "BEEF-vdW", "program": "VASP 6.6.1", "in_general": "The crystal is relaxed with density functional theory in VASP, a plane-wave PAW code, using BEEF-vdW, a nonlocal van der Waals functional that was trained on molecules, solids and surfaces, with spin. DFT starts from a learned potential's guess (PET-MAD or PET-OMat) where that lies near the starting structure, and from the starting structure too where the guess goes far. A few collinear magnetic orders are tried wherever a moment survives, and the relaxation keeps the starting symmetry unless such an order lowers it. All this is at 0 K, for perfectly ordered crystals, without zero-point energy, spin–orbit coupling or a Hubbard U. VASP gives the energies, forces and stresses, and our own optimiser moves the atoms and the cell, with the stress corrected for the finite cutoff."}, "notes": ["Its times may leave out other runs that it had begun."], "structure": {"relaxed_in": null, "starting_structure": "a measured one from the Crystallography Open Database", "before_relaxation": {"space_group": "P6_3/mmc", "cell": {"a": 5.886, "c": 23.054}, "sites": [["Sr", "2c", "1/3", "2/3", 0.25], ["Fe", "2a", 0, 0, 0], ["Fe", "2b", 0, 0, 0.25], ["Fe", "4f", "1/3", "2/3", 0.5258], ["Fe", "4f", "1/3", "2/3", 0.6902], ["Fe", "12k", 0.1674, 0.3348, 0.1091], ["O", "4e", 0, 0, 0.1527], ["O", "4f", "1/3", "2/3", 0.0602], ["O", "6h", 0.8185, 0.637, 0.25], ["O", "12k", 0.1596, 0.3192, 0.5553], ["O", "12k", 0.4871, 0.9742, 0.1533]]}}, "notes_on_the_results": {"notes": ["It was stopped before it finished."]}, "run_times": {"this_calculation": ["The learned potential PET-OMat, first guess at the structure, which DFT may not use (64 atoms): 16 s on 4 vCPUs (Intel Xeon).", "VASP, BEEF-vdW single point (64 atoms, 9 k-points, spin-polarised, light settings): 9.5 min on 32 vCPUs (Intel Xeon).", "The learned potential PET-OMat, finite-difference Hessian to precondition DFT's relaxation (64 atoms): 16 s on 4 vCPUs (AMD EPYC).", "VASP, BEEF-vdW relaxation, unfinished (64 atoms, 50 k-points, spin-polarised): 10 h on 32 vCPUs (Intel Xeon).", "Together these used 325 vCPU-hours."]}}